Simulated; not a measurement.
{"formula": "Mg2Au2Sb", "space_group": "P4/mbm", "property": "plasma frequency and Fermi velocity", "method": {"name": "r²SCAN", "program": "The DFT code and BoltzTraP2 26.3.1", "known_error": "In our tests on 28 metals, its plasma frequencies missed the measured ones by 13% in the median and were mostly too high, most of all in the magnets Fe and FeSn, at 1.7 and 2.6 times the measured."}, "notes": ["BoltzTraP2 interpolated the bands from 686 irreducible k-points. The sums over the Fermi surface are at 300 K, without spin–orbit coupling. The plasma frequency is Drude's, unscreened. All electrons are taken to have one mean free path λ, which isn't calculated. Correlations that make electrons heavier are left out."], "values": {"plasma_frequency_eV": 6.72, "rms_fermi_velocity_1e5_m_per_s": 10.5, "resistivity_times_mean_free_path_1e-16_ohm_m2": 12.6, "lowest_plasma_frequency_eV": 5.8, "highest_plasma_frequency_eV": 8.26, "resistivity_times_mean_free_path_along_best_axis_1e-16_ohm_m2": 8.79, "resistivity_times_mean_free_path_along_worst_axis_1e-16_ohm_m2": 16.0}, "structure": {"cell": {"a": 7.747, "c": 3.292}, "sites": [["Mg", "4g", 0.1602, 0.6602, 0], ["Au", "4h", 0.3667, 0.8667, 0.5], ["Sb", "2b", 0, 0, 0.5]], "relaxed_in": "r²SCAN", "starting_structure": "a calculated one from the Alexandria database"}, "ground_state": {"method": "r²SCAN", "program": "dft", "energy_above_hull_meV_per_atom": 111, "magnetic_order": "none"}, "notes_on_the_results": {"notes": ["The plasma frequency is 5.80 eV in the ab plane and 8.26 along c, with a root mean square of 6.72. On their own k-mesh, these sums have 0.31 states per eV and atom at the Fermi level.", "The resistivity times λ is 16.0 × 10⁻¹⁶ Ω m² in the ab plane and 8.79 along c, with a harmonic mean of 12.6."]}, "run_times": {"this_property": ["r²SCAN single point with band energies (10 atoms, 216 k-points, bands at 48 k-points): 14 s on 4 vCPUs (AMD EPYC).", "r²SCAN single point with band energies, 6 runs (10 atoms, 216 k-points): from 11 s (bands at 273 k-points) to 24 s (bands at 320 k-points) on 16 vCPUs, summing to 1.7 min.", "BoltzTraP2, band interpolation and Boltzmann transport, 4 runs (10 atoms): from 11 s (7 bands, 273 irreducible k-points) to 18 s (7 bands, 686 irreducible k-points) on 4 vCPUs (AMD EPYC), summing to 61 s.", "Together these used 32 vCPU-minutes."]}}